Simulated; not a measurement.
{"formula": "HfTiO4", "space_group": "P2_12_12", "property": "Pockels effect", "method": {"name": "r²SCAN perturbation theory for χ⁽²⁾, the Raman tensors, the Born charges and the vibrations at Γ, in a clamped cell at 0 K and at low optical frequency", "program": "The DFT code, with our own scripts for combining those by Veithen, Gonze and Ghosez's formula", "known_error": "In our tests on ten bulk crystals with gaps over 1.5 eV in r²SCAN, a main entry was typically 16% from the measured one and 0.6 to 1.3 times it, but three or four times off against films of AlN and GaN, and other entries were rougher."}, "notes": ["r is in Voigt's notation, with x, y and z along a, b and c. Symmetry gives the entries that aren't listed, and all change sign in the inverted crystal.", "Each largest value is over all polarisations of the light and directions of the field. The field's sense, which isn't given, is the one that makes r positive, and its parts' signs follow that.", "A field E changes the refractive index n by −n³rE/2.", "The values leave out spin–orbit coupling.", "The remaining notes are on the crystal's structure and ground state.", "In a wide-gap oxide of Ti, V, Nb, Ta, Mo or W, the gap in r²SCAN is typically 0 to 15% below the measured edge of absorption, by our tests."], "structure": {"cell": {"a": 4.707, "b": 5.083, "c": 5.635}, "sites": [["Hf", "2a", 0, 0, 0.0805], ["Ti", "2b", 0, 0.5, 0.4276], ["O", "4c", 0.2192, 0.3393, 0.147], ["O", "4c", 0.2358, 0.8246, 0.3748]], "relaxed_in": "r²SCAN", "starting_structure": "a calculated one from the Materials Project"}, "values": {"largest_r_pm_per_V": 10.9, "largest_n3r_pm_per_V": 137, "largest_n3r_over_the_permittivity_along_the_field_pm_per_V": 1.86, "of_the_largest_r": {"light_polarised": "at θ = 45° from z and φ = 90° from x", "field": "along a", "electrons_part_pm_per_V": 0.4, "ions_part_pm_per_V": 10.5, "clamped_permittivity_along_the_field": 81.1, "vibrations_that_give_most": [{"frequency_cm-1": 102, "part_pm_per_V": 6.93, "kinetic_energy": "75% on Ti and 23% on Hf"}, {"frequency_cm-1": 191, "part_pm_per_V": 2.4, "kinetic_energy": "72% on O, 18% on Hf and 11% on Ti"}, {"frequency_cm-1": 326, "part_pm_per_V": 1.5, "kinetic_energy": "66% on O and 30% on Ti"}]}, "of_the_largest_n3r_over_the_permittivity": {"light_polarised": "at θ = 49° from z and φ = 64° from x", "field": "at θ = 39° from z and φ = 24° from x", "refractive_index": 2.333, "r_pm_per_V": 6.9, "electrons_part_pm_per_V": 0.37, "ions_part_pm_per_V": 6.53, "clamped_permittivity_along_the_field": 47.1, "vibrations_that_give_most": [{"frequency_cm-1": 102, "part_pm_per_V": 3.52, "kinetic_energy": "75% on Ti and 23% on Hf"}, {"frequency_cm-1": 191, "part_pm_per_V": 1.22, "kinetic_energy": "72% on O, 18% on Hf and 11% on Ti"}]}, "r_pm_per_V": {"r41": 10.9, "r52": 9.39, "r63": 1.0}, "electrons_parts_pm_per_V": {"r41": 0.4, "r52": 0.4, "r63": 0.36}, "ions_parts_pm_per_V": {"r41": 10.5, "r52": 8.99, "r63": 0.64}, "refractive_indices_for_light_polarised": {"along a": 2.394, "along b": 2.384, "along c": 2.269}}, "measured": ["Measured on HfTiO4 (orthorhombic, Pbcn): refractive index 2.08 (film, at 550 nm, as deposited, XPS Hf:Ti 0.48:0.52).", "Measured on HfTiO4 (orthorhombic, Pbcn): refractive index 2.2 (film, at 550 nm, annealed, XPS Hf:Ti 0.38:0.62)."], "ground_state": {"method": "r²SCAN", "program": "dft", "energy_above_hull_meV_per_atom": 44, "magnetic_order": "none"}, "notes_on_the_results": {"notes": ["The electrons' response keeps r²SCAN's own gap, which is about 3.1 eV on its k-mesh, though a mesh can miss the band edges. The cell is clamped, as above its acoustic resonances, so the part that a piezoelectric strain adds is left out.", "The product n³r is largest for about the same light and field as r.", "The remaining notes are on the crystal's structure and ground state.", "Another structure of this formula, one from the Materials Project in space group P1, lies 15 meV per atom below the crystal."]}, "run_times": {"this_property": ["r²SCAN DFPT Raman tensors and χ⁽²⁾ with their ground state (12 atoms, 36 k-points, 80-point k-mesh for the density and further k-points of its own for the field's response): 6 s on one H100 GPU.", "r²SCAN DFPT Γ-point phonons, permittivity and Born charges with their ground state (12 atoms, 72 k-points, further k-points of its own for the field's response): 53 s on 4 vCPUs (AMD EPYC 9R45).", "Together these used 3.5 vCPU-minutes and 6 s of an H100."]}}